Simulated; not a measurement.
{"formula": "La3NbO7", "space_group": "Pnma", "property": "band gap under pressure", "method": {"name": "r²SCAN, from cells of slightly less and more volume with the shape and atoms relaxed, at 0 K", "program": "dft", "known_error": "In our tests of r²SCAN on nine mostly stiff crystals without moments, the gap's dE/d ln V was on average 1.0 eV from the measured one and its dE/dP 7 meV per GPa, though a soft crystal's error per GPa can be many times that."}, "notes": ["The remaining notes are on the crystal's structure and ground state.", "In a wide-gap oxide of Ti, V, Nb, Ta, Mo or W, the gap in r²SCAN is typically 0 to 15% below the measured edge of absorption, by our tests."], "caution": "Some of these results are doubtful; see the notes after them.", "values": {"gap_slope_with_pressure_meV_per_GPa": null, "gap_slope_with_log_volume_eV": null, "least_direct_gap_slope_with_log_volume_eV": null, "hydrostatic_bulk_modulus_GPa": 101}, "structure": {"cell": {"a": 7.763, "b": 11.172, "c": 7.681}, "sites": [["La", "4c", 0.0077, 0.25, 0.2191], ["La", "8d", 0.2491, 0.524, 0.0488], ["Nb", "4c", 0.506, 0.25, 0.752], ["O", "4c", 0.246, 0.25, 0.6804], ["O", "8d", 0.0332, 0.1291, 0.9472], ["O", "8d", 0.0399, 0.6189, 0.4108], ["O", "8d", 0.2534, 0.1187, 0.2745]], "relaxed_in": "r²SCAN", "starting_structure": "a measured one from the Crystallography Open Database"}, "ground_state": {"method": "r²SCAN", "program": "dft", "energy_above_hull_meV_per_atom": 0, "band_gap_eV": 3.46, "magnetic_order": "none"}, "notes_on_the_results": {"notes": ["With 2% less and more volume (steps of 0.02 in ln V), and the shape and atoms relaxed, the pressure changes by +2.04 and −2.00 GPa, which is a bulk modulus of 101 GPa. Each 1% of volume changes a by 0.23%, b by 0.08% and c by 0.69%.", "The r²SCAN gap changes by −56 meV when squeezed and by +47 meV when stretched. Those make no single slope. The squeezed side alone gives a dE/d ln V of 2.78 eV and the stretched side 2.36, and neither counts as a result.", "The least direct gap changes by −56 meV when squeezed and by +47 meV when stretched. Those make no single slope. The squeezed side alone gives a dE/d ln V of 2.78 eV and the stretched side 2.36, and neither counts as a result."]}, "run_times": {"this_property": ["r²SCAN relaxation in a fixed cell, 8 runs (44 atoms, 72 k-points): from 41 s (4 steps) to 78 s (5 steps) on 16 vCPUs (AMD EPYC), summing to 7.8 min.", "r²SCAN single point with band energies, 3 runs (44 atoms, 18 k-points): from 28 s (bands at 33 k-points) to 36 s (bands at 42 k-points) on 16 vCPUs (AMD EPYC), summing to 92 s.", "Together these used 2.5 vCPU-hours."]}}